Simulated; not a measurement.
{"material": "amorphous SiO₂/largely crystalline HfO₂ with an oxide layer of 50% Pr and 50% Zr", "family": "dipole layers between amorphous silica and largely crystalline hafnia", "design": {"dopant": "Zr", "codopant": "Pr", "share": 50}, "added_cations_1e14_per_cm2": {"Pr": 3.63, "Zr": 3.63}, "method": "Learned potentials made this structure. NEP89 quenched the two films, and PET-MAD relaxed them, and then, with every mass set to 25 u, melted the middle of the stack at 5000 K, held it at 3200 K for 4.5 ps, cooled it to 1400 K in 9 ps and then to 100 K, and relaxed it. r²SCAN in our DFT code at 500 eV (PAW, Γ point, dipole correction) then relaxed it for up to 12 steps, towards 0.12 eV/Å. Atoms tagged 0 stayed where the potentials put them, and those tagged 2 moved as one body. The undoped stacks' and crystalline oxides' values were calculated beforehand in our DFT code, with the same PAW files. A threshold shift is the vacuum step of a blank, which is the same stack with a layer of HfO₂, less this stack's. The learned potential is poor for open 4f shells, so it melted La in place of Pr, and only the DFT relaxation tells the two apart. There Pr is trivalent, with its 4f electrons held in the core, so their levels are left out of the gap.", "check_against_measurements": "This method missed its check: for six elements, differences between mean shifts were 0.32 V off, where 0.25 was allowed and predicting no change gives 0.44. That supports a large change's direction, and not its size. The other quantities are unchecked. No measured shift was compared for Pr. No measured shift was compared for Zr.", "limits": "There is no silicon channel, gate metal or fixed charge, and the layer was put at the interface by hand. The potentials have no explicit long-range electrostatics. PET-MAD's energies favour large dipoles more than r²SCAN's do, so it probably exaggerates differences between layers. The slab's free faces can set its gap. The melt's height is fixed by an assumed volume for each oxide, which the added thickness mostly repeats.", "note": "This is one small glass. Its step scatters from glass to glass by 0.6 to 1.2 V, depending on the layer, so only the mean of many is a prediction. A state's shares are as our DFT code divides it among the atoms, and another division would give other shares.", "caution": "Some of these results are doubtful; see the notes after them.", "zero_of_the_shifts": "The blank only adds HfO₂ to HfO₂, which should shift nothing, yet its vacuum step lies 0.26 ± 0.05 V from that of the stack with no layer, for an unknown cause. So the zero of these shifts is unsure by about that much, and those from the blank were mostly more negative than the measured ones.", "threshold_shift_of_all_cells_V": {"mean": -0.477, "standard_error": 0.066, "cells": 127, "mean_from_the_stack_with_no_layer": -0.214}, "r2SCAN": {"vacuum_step_hafnia_less_silica_eV": -1.389, "slab_gap_eV": 4.184, "highest_filled_state_shares": {"O": 0.95, "Si": 0.0, "Hf": 0.04, "Zr": 0.0, "Pr": 0.0}, "lowest_empty_state_shares": {"O": 0.49, "Si": 0.01, "Hf": 0.22, "Zr": 0.11, "Pr": 0.17}, "threshold_shift_V": 0.505, "largest_force_left_eV_per_angstrom": 0.107, "dopants": {"Pr": {"effective_coordination_number": 6.17, "oxygen_bond_angstrom": 2.467, "share_of_its_oxygens_on_Si": 0.19, "share_of_its_oxygens_on_Hf": 0.69}, "Zr": {"effective_coordination_number": 5.16, "oxygen_bond_angstrom": 2.077, "share_of_its_oxygens_on_Si": 0.16, "share_of_its_oxygens_on_Hf": 0.63}}, "Si_O_Si_bridges": 47, "oxygens_on_one_Si": 3, "O_O_bonds": 0}, "structure_from_the_learned_potentials": {"cell_angstrom": [10.5, 10.5, 29.0], "elements": "O Si O O O O Si O O O Si O O Si O O Si Si Si O O Si O O O Si Si O Si O O O Si O O Si Si O O Si O Si O Si O O O O Si Si O O Si O O Si O O Si O O O O O O O Si O O O Si O O O Hf O O O O O Hf O O Hf O O Hf O O O Hf O O O Hf O O O Hf O Hf O O O O O O O O O O O Hf O O Hf Hf Hf O O Hf O O Hf Hf Hf Hf Hf Hf Hf O O O Hf Hf Hf O O O O O O Hf O Zr O O O O O O O O O Pr O Zr Pr O O Pr Pr Zr O O Zr", "tags": "0100100010110011011101001011001101001001100010000001001000010111011011111122122211121122122121122121112221121222221121222221212221111111211112121111111111111111111111", "positions_angstrom": [[7.891, 5.193, 6.215], [9.223, 1.783, 10.623], [6.822, 0.282, 7.944], [1.609, 0.13, 7.895], [2.045, 1.566, 10.126], [0.536, 1.276, 5.774], [8.693, 3.921, 6.879], [8.406, 7.182, 7.916], [2.901, 3.687, 11.748], [0.491, 7.145, 7.808], [8.906, 4.7, 9.97], [7.837, 1.688, 9.742], [2.058, 3.404, 5.265], [9.74, 7.282, 8.855], [9.739, 6.124, 9.989], [7.04, 8.86, 9.792], [4.563, 2.6, 8.153], [2.513, 8.029, 11.257], [2.116, 5.128, 11.265], [7.4, 5.063, 10.411], [5.439, 8.671, 7.648], [10.06, 9.25, 11.006], [3.94, 5.146, 5.126], [1.858, 6.798, 5.535], [2.394, 5.266, 9.671], [4.308, 0.776, 5.825], [6.079, 5.732, 11.047], [0.972, 8.56, 11.536], [6.03, 9.64, 8.798], [7.02, 7.79, 5.742], [6.094, 9.798, 12.04], [4.092, 1.227, 11.786], [7.302, 1.797, 8.211], [9.883, 8.761, 9.49], [4.41, 7.724, 5.38], [0.564, 7.515, 6.212], [7.096, 8.642, 11.404], [9.622, 7.086, 5.584], [4.414, 2.258, 5.076], [3.264, 2.3, 10.866], [10.054, 0.344, 11.331], [1.221, 1.483, 8.697], [6.127, 2.892, 8.251], [3.434, 6.524, 5.862], [5.7, 4.738, 12.274], [3.928, 3.719, 7.199], [5.436, 10.142, 5.467], [4.317, 1.161, 7.416], [8.194, 6.815, 6.336], [3.628, 3.622, 5.61], [8.135, 2.38, 6.927], [3.529, 9.138, 11.851], [0.884, 2.815, 6.194], [3.536, 6.479, 7.472], [10.202, 1.549, 9.212], [1.424, 10.497, 6.273], [8.848, 4.271, 8.44], [2.868, 0.084, 5.537], [5.616, 8.594, 6.031], [9.526, 3.451, 10.795], [0.703, 9.109, 5.954], [6.472, 7.185, 11.71], [0.72, 5.058, 12.0], [4.858, 10.23, 9.772], [10.112, 3.799, 6.106], [4.148, 2.848, 9.668], [3.507, 6.368, 9.095], [1.507, 2.741, 7.71], [4.926, 6.0, 9.865], [8.69, 8.772, 11.821], [4.65, 10.228, 11.388], [2.911, 7.785, 9.695], [7.919, 6.621, 17.757], [5.176, 0.734, 18.447], [10.04, 0.704, 22.394], [8.293, 10.088, 22.108], [9.874, 0.823, 20.054], [6.541, 9.766, 23.919], [8.291, 7.365, 21.916], [8.288, 2.115, 21.908], [1.031, 6.263, 16.268], [5.531, 2.806, 14.188], [8.341, 1.79, 12.224], [4.789, 8.619, 23.497], [10.079, 6.096, 20.296], [2.678, 3.258, 19.587], [1.289, 8.621, 23.5], [1.289, 4.842, 22.11], [1.828, 5.458, 14.647], [4.789, 10.089, 22.105], [8.289, 3.366, 23.494], [8.264, 2.013, 15.012], [8.29, 4.84, 22.108], [7.994, 8.988, 14.442], [8.202, 7.218, 19.666], [3.041, 2.074, 23.864], [3.044, 7.325, 23.872], [0.03, 3.188, 19.657], [6.54, 5.954, 22.399], [2.569, 1.465, 17.48], [8.466, 8.102, 16.055], [5.268, 3.436, 18.464], [4.787, 4.841, 22.109], [6.536, 7.326, 23.867], [6.539, 2.074, 23.862], [2.949, 6.096, 20.3], [5.066, 6.319, 17.892], [4.786, 7.366, 21.912], [1.491, 0.415, 15.201], [4.787, 2.115, 21.908], [10.036, 2.072, 23.867], [1.289, 10.09, 22.107], [3.039, 0.704, 22.393], [1.286, 7.368, 21.918], [6.566, 5.826, 20.172], [8.772, 3.05, 16.748], [8.291, 8.618, 23.498], [2.331, 9.958, 16.71], [3.038, 9.767, 23.92], [1.286, 2.117, 21.91], [4.788, 3.366, 23.494], [10.041, 9.765, 23.923], [10.037, 7.323, 23.876], [1.278, 4.693, 19.827], [10.039, 5.956, 22.402], [1.405, 1.587, 19.278], [1.288, 3.368, 23.496], [6.541, 0.703, 22.392], [3.038, 5.956, 22.401], [8.427, 2.338, 19.834], [8.257, 3.94, 18.624], [3.797, 8.573, 18.973], [6.591, 1.555, 20.356], [5.502, 9.401, 18.01], [4.64, 2.091, 19.802], [4.763, 6.99, 19.726], [6.539, 4.514, 23.922], [6.418, 8.338, 19.603], [8.083, 1.466, 18.008], [3.023, 0.817, 20.289], [9.826, 6.708, 15.465], [10.039, 4.513, 23.924], [6.547, 4.984, 18.024], [3.037, 4.514, 23.924], [0.031, 4.545, 13.831], [1.116, 10.11, 18.45], [4.309, 9.875, 16.401], [7.423, 9.399, 17.319], [3.236, 3.209, 15.599], [1.229, 5.732, 18.171], [2.8, 6.518, 11.934], [8.558, 4.59, 13.656], [10.448, 4.065, 16.066], [1.816, 8.005, 16.743], [5.084, 2.054, 16.394], [9.848, 9.517, 16.284], [9.403, 10.363, 18.048], [9.409, 0.2, 13.982], [0.639, 2.69, 13.93], [9.509, 8.621, 19.153], [1.361, 8.016, 19.491], [3.993, 4.52, 13.904], [1.404, 2.361, 15.84], [10.447, 1.727, 17.27], [6.943, 3.973, 16.342], [7.355, 3.085, 13.405]]}, "structure_after_r2SCAN": {"cell_angstrom": [10.5, 10.5, 29.0], "elements": "O Si O O O O Si O O O Si O O Si O O Si Si Si O O Si O O O Si Si O Si O O O Si O O Si Si O O Si O Si O Si O O O O Si Si O O Si O O Si O O Si O O O O O O O Si O O O Si O O O Hf O O O O O Hf O O Hf O O Hf O O O Hf O O O Hf O O O Hf O Hf O O O O O O O O O O O Hf O O Hf Hf Hf O O Hf O O Hf Hf Hf Hf Hf Hf Hf O O O Hf Hf Hf O O O O O O Hf O Zr O O O O O O O O O Pr O Zr Pr O O Pr Pr Zr O O Zr", "tags": "0100100010110011011101001011001101001001100010000001001000010111011011111122122211121122122121122121112221121222221121222221212221111111211112121111111111111111111111", "positions_angstrom": [[7.891, 5.193, 6.215], [9.206, 1.799, 10.615], [6.822, 0.282, 7.944], [1.609, 0.13, 7.895], [2.04, 1.574, 10.124], [0.536, 1.276, 5.774], [8.693, 3.921, 6.879], [8.406, 7.182, 7.916], [2.873, 3.7, 11.732], [0.491, 7.145, 7.808], [8.903, 4.713, 9.962], [7.836, 1.693, 9.725], [2.058, 3.404, 5.265], [9.74, 7.282, 8.855], [9.73, 6.134, 9.983], [7.043, 8.875, 9.797], [4.563, 2.6, 8.153], [2.508, 8.027, 11.25], [2.11, 5.127, 11.198], [7.398, 5.079, 10.39], [5.439, 8.671, 7.648], [10.059, 9.249, 11.006], [3.94, 5.146, 5.126], [1.858, 6.798, 5.535], [2.426, 5.261, 9.622], [4.308, 0.776, 5.825], [6.081, 5.777, 10.996], [0.972, 8.554, 11.534], [6.03, 9.64, 8.798], [7.02, 7.79, 5.742], [6.08, 9.817, 12.021], [4.07, 1.214, 11.773], [7.302, 1.797, 8.211], [9.893, 8.766, 9.486], [4.41, 7.724, 5.38], [0.564, 7.515, 6.212], [7.099, 8.666, 11.416], [9.622, 7.086, 5.584], [4.414, 2.258, 5.076], [3.258, 2.302, 10.868], [10.021, 0.35, 11.341], [1.221, 1.483, 8.697], [6.127, 2.892, 8.251], [3.434, 6.524, 5.862], [5.642, 4.77, 12.182], [3.928, 3.719, 7.199], [5.436, 10.142, 5.467], [4.317, 1.161, 7.416], [8.194, 6.815, 6.336], [3.628, 3.622, 5.61], [8.135, 2.38, 6.927], [3.53, 9.121, 11.857], [0.884, 2.815, 6.194], [3.536, 6.479, 7.472], [10.202, 1.55, 9.215], [1.424, 10.497, 6.273], [8.848, 4.271, 8.44], [2.868, 0.084, 5.537], [5.616, 8.594, 6.031], [9.52, 3.464, 10.785], [0.703, 9.109, 5.954], [6.47, 7.205, 11.702], [0.689, 5.109, 11.861], [4.837, 10.215, 9.757], [10.112, 3.799, 6.106], [4.15, 2.845, 9.672], [3.515, 6.391, 9.08], [1.507, 2.741, 7.71], [4.953, 6.059, 9.812], [8.699, 8.745, 11.8], [4.635, 10.222, 11.373], [2.893, 7.792, 9.687], [7.618, 6.853, 17.513], [4.916, 0.911, 18.264], [9.731, 1.0, 22.148], [7.984, 10.384, 21.861], [9.576, 1.079, 19.832], [6.232, 10.062, 23.672], [7.982, 7.66, 21.668], [7.979, 2.41, 21.661], [0.818, 6.463, 16.045], [5.375, 2.888, 14.008], [8.265, 1.833, 12.151], [4.481, 8.914, 23.25], [9.764, 6.369, 20.056], [2.366, 3.52, 19.318], [0.98, 8.916, 23.253], [0.98, 5.137, 21.863], [1.67, 5.611, 14.476], [4.48, 10.385, 21.858], [7.98, 3.661, 23.247], [8.074, 2.19, 14.872], [7.981, 5.135, 21.861], [7.777, 9.169, 14.247], [7.917, 7.437, 19.424], [2.732, 2.369, 23.617], [2.735, 7.62, 23.626], [-0.283, 3.448, 19.424], [6.231, 6.249, 22.152], [2.347, 1.671, 17.287], [8.244, 8.312, 15.851], [4.981, 3.632, 18.169], [4.478, 5.137, 21.862], [6.228, 7.621, 23.62], [6.23, 2.369, 23.615], [2.647, 6.369, 20.056], [4.774, 6.555, 17.645], [4.477, 7.661, 21.666], [1.242, 0.594, 15.048], [4.478, 2.41, 21.661], [9.727, 2.368, 23.62], [0.98, 10.386, 21.86], [2.73, 1.0, 22.146], [0.977, 7.663, 21.671], [6.251, 6.075, 19.923], [8.536, 3.299, 16.535], [7.982, 8.913, 23.252], [2.115, 10.16, 16.558], [2.729, 10.062, 23.673], [0.977, 2.413, 21.663], [4.479, 3.661, 23.247], [9.732, 10.06, 23.676], [9.728, 7.618, 23.629], [0.98, 4.928, 19.609], [9.73, 6.251, 22.155], [1.098, 1.831, 19.054], [0.979, 3.664, 23.249], [6.232, 0.998, 22.145], [2.729, 6.252, 22.154], [8.134, 2.601, 19.596], [7.96, 4.208, 18.405], [3.5, 8.814, 18.675], [6.29, 1.834, 20.119], [5.259, 9.609, 17.764], [4.345, 2.319, 19.545], [4.462, 7.249, 19.475], [6.23, 4.81, 23.675], [6.121, 8.574, 19.368], [7.828, 1.727, 17.774], [2.729, 1.087, 20.053], [9.629, 6.928, 15.241], [9.73, 4.809, 23.677], [6.247, 5.202, 17.771], [2.729, 4.81, 23.677], [-0.146, 4.688, 13.645], [0.842, 10.337, 18.255], [4.093, 10.143, 16.14], [7.184, 9.648, 17.092], [3.035, 3.336, 15.368], [0.907, 6.016, 17.977], [2.818, 6.498, 11.899], [8.39, 4.707, 13.468], [10.265, 4.28, 15.867], [1.572, 8.222, 16.518], [4.852, 2.169, 16.187], [9.619, 9.732, 16.098], [9.132, 10.597, 17.836], [9.317, 0.414, 13.885], [0.367, 2.807, 13.779], [9.203, 8.858, 18.93], [1.043, 8.196, 19.227], [3.906, 4.714, 13.804], [1.194, 2.553, 15.666], [10.221, 1.972, 17.103], [6.714, 4.23, 16.088], [7.177, 3.199, 13.208]]}, "notes_on_the_results": {"known_limit": "Where our DFT code holds a lanthanide's 4f shell in the core, it uses pslibrary's PAW files with an added f projector. That projector was set by agreement with VASP, so a repeat in VASP isn't wholly independent. "}, "run_times": ["melt and quench of 2 cells with the learned potential PET-MAD, 64 runs (166 atoms): 2,256 to 5,454 s each on 4 vCPUs (AMD EPYC, Intel Xeon).", "r²SCAN relaxation in our DFT code, 128 runs (166 atoms): 138 to 1,035 s each on 16 vCPUs (AMD EPYC, Intel Xeon).", "HSE06 single point in our DFT code, 4 runs (166 atoms): 427 to 1,024 s each on 16 vCPUs (AMD EPYC, Intel Xeon)."]}